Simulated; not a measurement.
{"material": "amorphous SiO₂/largely crystalline HfO₂ with an oxide layer of 75% Nd and 25% Sr", "family": "dipole layers between amorphous silica and largely crystalline hafnia", "design": {"dopant": "Nd", "codopant": "Sr", "share": 25}, "added_cations_1e14_per_cm2": {"Nd": 5.44, "Sr": 1.81}, "method": "Learned potentials made this structure. NEP89 quenched the two films, and PET-MAD relaxed them, and then, with every mass set to 25 u, melted the middle of the stack at 5000 K, held it at 3200 K for 4.5 ps, cooled it to 1400 K in 9 ps and then to 100 K, and relaxed it. r²SCAN in our DFT code at 500 eV (PAW, Γ point, dipole correction) then relaxed it for up to 12 steps, towards 0.12 eV/Å. Atoms tagged 0 stayed where the potentials put them, and those tagged 2 moved as one body. The undoped stacks' and crystalline oxides' values were calculated beforehand in our DFT code, with the same PAW files. A threshold shift is the vacuum step of a blank, which is the same stack with a layer of HfO₂, less this stack's. The learned potential is poor for open 4f shells, so it melted La in place of Nd, and only the DFT relaxation tells the two apart. There Nd is trivalent, with its 4f electrons held in the core, so their levels are left out of the gap.", "check_against_measurements": "This method missed its check: for six elements, differences between mean shifts were 0.32 V off, where 0.25 was allowed and predicting no change gives 0.44. That supports a large change's direction, and not its size. The other quantities are unchecked. No measured shift was compared for Nd. Measured with Sr alone, in other stacks: the most negative of five caps of unknown dose (Kirsch et al., Applied Physics Letters, 2008), whose shifts were 0.25 to 0.6 V in size (Sivasubramani et al., VLSI Symposium 2007).", "limits": "There is no silicon channel, gate metal or fixed charge, and the layer was put at the interface by hand. The potentials have no explicit long-range electrostatics. PET-MAD's energies favour large dipoles more than r²SCAN's do, so it probably exaggerates differences between layers. The slab's free faces can set its gap. The melt's height is fixed by an assumed volume for each oxide, which the added thickness mostly repeats.", "note": "This is one small glass. Its step scatters from glass to glass by 0.6 to 1.2 V, depending on the layer, so only the mean of many is a prediction. A state's shares are as our DFT code divides it among the atoms, and another division would give other shares.", "caution": "Some of these results are doubtful; see the notes after them.", "zero_of_the_shifts": "The blank only adds HfO₂ to HfO₂, which should shift nothing, yet its vacuum step lies 0.26 ± 0.05 V from that of the stack with no layer, for an unknown cause. So the zero of these shifts is unsure by about that much, and those from the blank were mostly more negative than the measured ones.", "threshold_shift_of_all_cells_V": {"mean": -0.916, "standard_error": 0.079, "cells": 127, "mean_from_the_stack_with_no_layer": -0.652}, "r2SCAN": {"vacuum_step_hafnia_less_silica_eV": -1.213, "slab_gap_eV": 4.203, "highest_filled_state_shares": {"Si": 0.01, "O": 0.95, "Hf": 0.03, "Nd": 0.02, "Sr": 0.0}, "lowest_empty_state_shares": {"Si": 0.0, "O": 0.39, "Hf": 0.61, "Nd": 0.0, "Sr": 0.0}, "threshold_shift_V": -1.092, "largest_force_left_eV_per_angstrom": 0.096, "dopants": {"Nd": {"effective_coordination_number": 5.29, "oxygen_bond_angstrom": 2.367, "share_of_its_oxygens_on_Si": 0.71, "share_of_its_oxygens_on_Hf": 0.38}, "Sr": {"effective_coordination_number": 4.72, "oxygen_bond_angstrom": 2.399, "share_of_its_oxygens_on_Si": 0.7, "share_of_its_oxygens_on_Hf": 0.3}}, "Si_O_Si_bridges": 39, "oxygens_on_one_Si": 18, "O_O_bonds": 0}, "structure_from_the_learned_potentials": {"cell_angstrom": [10.5, 10.5, 29.0], "elements": "Si O Si Si Si O O Si O O Si O O O O O Si O Si O O O O Si O Si Si O O O O Si O O O Si Si Si O O O Si Si Si Si O Si O O O O O O Si O O Si O O O O O O O O O Si O O Si O O Hf Hf O O O O Hf O Hf O O O O O O O Hf O O O O Hf Hf O O O Hf Hf O O Hf Hf O O O Hf O O O O O O O Hf Hf O Hf O O O O O O O O Hf O Hf O Hf Hf O O Hf O Hf O Hf O Hf Hf O O O Nd O Nd O O O O Nd O Sr Nd Sr O Nd Nd O O", "tags": "0001010000011000011101010110001101000011101101101010110000110100111010112122212111221112112122221221222122112211222122111122111212112112212211111111111111111111111", "positions_angstrom": [[4.517, 4.554, 6.014], [3.075, 4.313, 6.708], [4.161, 9.939, 6.032], [4.403, 8.145, 12.726], [8.043, 7.101, 6.097], [4.306, 0.541, 10.046], [4.951, 3.144, 5.358], [3.866, 0.668, 8.512], [1.1, 3.578, 8.374], [8.564, 9.489, 8.463], [5.426, 1.963, 6.375], [9.567, 3.538, 10.255], [0.639, 1.519, 12.091], [9.339, 2.092, 8.103], [1.422, 2.11, 6.267], [8.844, 5.83, 5.501], [1.598, 0.598, 6.848], [7.256, 3.616, 13.601], [5.606, 0.056, 10.979], [2.896, 8.434, 13.121], [9.036, 8.365, 6.159], [6.774, 5.713, 12.218], [6.899, 2.22, 6.94], [6.288, 1.512, 16.453], [2.257, 0.732, 8.326], [5.561, 5.774, 11.058], [8.411, 9.523, 10.058], [7.51, 6.721, 7.595], [4.508, 1.939, 7.729], [8.569, 0.456, 6.206], [5.402, 8.041, 13.993], [9.644, 7.978, 12.398], [5.689, 4.797, 7.121], [0.317, 6.219, 14.903], [2.621, 10.382, 5.812], [6.006, 6.187, 7.894], [9.541, 4.578, 6.216], [8.461, 1.982, 6.721], [5.213, 4.212, 10.957], [5.932, 6.199, 9.513], [0.01, 9.408, 12.531], [9.264, 9.726, 6.996], [3.423, 5.107, 14.81], [0.695, 5.492, 13.528], [1.624, 3.633, 6.821], [5.043, 9.531, 12.057], [9.932, 0.407, 12.146], [5.227, 0.574, 5.56], [6.819, 9.844, 10.206], [0.638, 4.596, 5.957], [2.323, 5.242, 13.561], [5.017, 7.252, 7.173], [8.705, 1.004, 13.022], [6.507, 5.056, 13.754], [9.304, 4.631, 7.85], [4.519, 5.859, 5.023], [5.155, 7.275, 5.546], [0.322, 10.137, 7.04], [4.552, 6.916, 11.629], [6.002, 1.429, 11.685], [6.736, 7.377, 5.162], [9.28, 0.278, 10.633], [4.384, 8.617, 5.125], [4.37, 9.854, 7.671], [8.852, 8.21, 10.942], [0.065, 6.581, 12.404], [1.002, 2.41, 13.433], [8.979, 3.137, 5.699], [7.201, 5.802, 14.987], [10.008, 3.449, 8.735], [2.592, 2.525, 13.565], [0.174, 3.899, 13.322], [3.588, 2.938, 22.456], [1.773, 6.422, 19.84], [8.831, 1.527, 21.971], [3.59, 1.566, 23.931], [1.84, 4.056, 22.154], [3.798, 0.221, 19.684], [0.089, 2.941, 22.452], [7.066, 2.749, 20.284], [5.379, 1.439, 19.831], [5.408, 5.437, 18.008], [5.336, 1.527, 21.97], [3.586, 6.825, 23.902], [3.637, 5.444, 19.849], [0.062, 7.926, 20.254], [7.076, 7.968, 20.225], [1.843, 9.312, 22.142], [5.309, 6.676, 19.792], [6.995, 5.426, 20.024], [7.088, 4.386, 23.975], [10.445, 5.364, 20.045], [3.585, 4.383, 23.977], [0.091, 8.196, 22.423], [5.336, 5.534, 23.54], [8.836, 4.053, 22.16], [8.755, 7.816, 18.322], [3.594, 9.622, 23.961], [8.841, 0.271, 23.548], [0.046, 8.957, 18.396], [5.336, 4.054, 22.165], [0.09, 4.386, 23.969], [7.091, 8.192, 22.427], [3.587, 4.199, 18.175], [0.087, 6.826, 23.894], [5.334, 6.781, 21.948], [3.598, 2.694, 20.402], [8.746, 6.493, 19.857], [5.345, 9.31, 22.145], [1.84, 6.785, 21.944], [5.013, 1.288, 15.503], [3.269, 6.496, 15.614], [7.085, 1.568, 23.932], [0.092, 9.623, 23.961], [0.09, 1.567, 23.922], [8.664, 1.384, 19.875], [3.592, 8.193, 22.424], [7.085, 6.826, 23.903], [6.98, 3.986, 18.493], [3.518, 7.921, 20.3], [9.072, 10.356, 18.642], [0.15, 2.398, 20.105], [8.832, 6.782, 21.945], [7.095, 9.623, 23.966], [8.714, 5.219, 18.082], [5.162, 2.928, 18.491], [10.486, 8.731, 16.439], [1.84, 5.534, 23.533], [6.8, 3.078, 16.6], [7.085, 2.94, 22.458], [1.452, 10.301, 18.922], [7.174, 9.284, 18.461], [8.838, 5.534, 23.535], [1.709, 4.99, 18.337], [5.241, 8.277, 18.39], [5.343, 0.272, 23.549], [1.844, 1.529, 21.969], [10.397, 3.959, 18.4], [8.84, 9.311, 22.143], [1.844, 0.272, 23.547], [6.998, 0.166, 20.104], [2.053, 1.506, 19.824], [3.309, 9.145, 18.534], [1.827, 7.731, 18.271], [3.379, 3.994, 16.027], [7.215, 8.755, 16.42], [2.768, 1.583, 15.881], [8.657, 8.059, 13.671], [1.885, 8.262, 15.141], [6.131, 0.625, 17.858], [2.342, 2.446, 18.079], [8.695, 2.683, 18.385], [10.489, 3.699, 16.514], [7.041, 9.756, 14.198], [0.515, 1.588, 14.728], [5.454, 7.096, 16.183], [8.908, 2.748, 15.27], [3.734, 2.597, 11.541], [4.882, 4.952, 14.046], [8.92, 6.981, 16.01], [7.706, 3.024, 11.464], [3.116, 9.692, 16.623], [7.602, 0.877, 15.704]]}, "structure_after_r2SCAN": {"cell_angstrom": [10.5, 10.5, 29.0], "elements": "Si O Si Si Si O O Si O O Si O O O O O Si O Si O O O O Si O Si Si O O O O Si O O O Si Si Si O O O Si Si Si Si O Si O O O O O O Si O O Si O O O O O O O O O Si O O Si O O Hf Hf O O O O Hf O Hf O O O O O O O Hf O O O O Hf Hf O O O Hf Hf O O Hf Hf O O O Hf O O O O O O O Hf Hf O Hf O O O O O O O O Hf O Hf O Hf Hf O O Hf O Hf O Hf O Hf Hf O O O Nd O Nd O O O O Nd O Sr Nd Sr O Nd Nd O O", "tags": "0001010000011000011101010110001101000011101101101010110000110100111010112122212111221112112122221221222122112211222122111122111212112112212211111111111111111111111", "positions_angstrom": [[4.517, 4.554, 6.014], [3.075, 4.313, 6.708], [4.161, 9.939, 6.032], [4.445, 8.501, 12.683], [8.043, 7.101, 6.097], [4.258, 0.592, 10.053], [4.951, 3.144, 5.358], [3.866, 0.668, 8.512], [1.1, 3.578, 8.374], [8.564, 9.489, 8.463], [5.426, 1.963, 6.375], [9.535, 3.572, 10.244], [0.55, 1.808, 12.146], [9.339, 2.092, 8.103], [1.422, 2.11, 6.267], [8.844, 5.83, 5.501], [1.598, 0.598, 6.848], [7.163, 3.882, 13.554], [5.648, 0.353, 10.93], [2.95, 8.889, 13.038], [9.036, 8.365, 6.159], [6.708, 5.951, 12.181], [6.899, 2.22, 6.94], [6.076, 1.9, 16.232], [2.257, 0.732, 8.326], [5.459, 6.035, 11.065], [8.421, 9.752, 10.028], [7.51, 6.721, 7.595], [4.508, 1.939, 7.729], [8.569, 0.456, 6.206], [5.441, 8.28, 13.923], [9.588, 8.252, 12.388], [5.689, 4.797, 7.121], [0.381, 6.701, 14.728], [2.621, 10.382, 5.812], [6.006, 6.187, 7.894], [9.541, 4.578, 6.216], [8.461, 1.982, 6.721], [4.994, 4.505, 11.062], [5.913, 6.27, 9.5], [-0.074, 9.699, 12.569], [9.264, 9.726, 6.996], [3.319, 5.498, 14.744], [0.681, 5.858, 13.403], [1.624, 3.633, 6.821], [5.26, 9.871, 12.124], [9.862, 0.686, 12.078], [5.227, 0.574, 5.56], [6.862, 10.214, 10.109], [0.638, 4.596, 5.957], [2.295, 5.555, 13.429], [5.017, 7.252, 7.173], [8.566, 1.273, 12.851], [6.436, 5.337, 13.729], [9.304, 4.631, 7.85], [4.519, 5.859, 5.023], [5.155, 7.275, 5.546], [0.322, 10.137, 7.04], [4.558, 7.306, 11.538], [5.933, 1.817, 11.474], [6.736, 7.377, 5.162], [9.401, 0.449, 10.519], [4.384, 8.617, 5.125], [4.37, 9.854, 7.671], [8.736, 8.469, 10.985], [0.038, 6.892, 12.255], [0.85, 2.794, 13.435], [8.979, 3.137, 5.699], [7.19, 6.056, 14.94], [10.008, 3.449, 8.735], [2.446, 2.836, 13.557], [0.081, 4.291, 13.243], [3.263, 3.419, 22.234], [1.455, 6.923, 19.632], [8.506, 2.008, 21.748], [3.265, 2.046, 23.708], [1.516, 4.537, 21.932], [3.484, 0.724, 19.437], [-0.236, 3.422, 22.229], [6.788, 3.199, 20.022], [5.123, 1.833, 19.605], [5.057, 5.801, 17.906], [5.012, 2.008, 21.748], [3.261, 7.306, 23.679], [3.306, 5.929, 19.744], [-0.211, 8.387, 20.039], [6.787, 8.425, 20.001], [1.518, 9.793, 21.92], [4.993, 7.124, 19.603], [6.641, 5.874, 19.881], [6.764, 4.867, 23.752], [10.126, 5.81, 19.806], [3.26, 4.864, 23.754], [-0.233, 8.676, 22.2], [5.012, 6.015, 23.318], [8.512, 4.534, 21.937], [8.535, 8.212, 18.104], [3.27, 10.102, 23.738], [8.517, 0.752, 23.326], [-0.233, 9.397, 18.135], [5.012, 4.534, 21.942], [-0.234, 4.867, 23.747], [6.766, 8.673, 22.204], [3.261, 4.583, 18.183], [-0.237, 7.306, 23.672], [5.009, 7.262, 21.726], [3.22, 3.237, 20.115], [8.401, 6.937, 19.663], [5.021, 9.791, 21.923], [1.516, 7.266, 21.722], [4.801, 1.7, 15.295], [3.177, 6.939, 15.451], [6.761, 2.048, 23.709], [-0.232, 10.104, 23.738], [-0.234, 2.048, 23.699], [8.397, 1.84, 19.635], [3.268, 8.674, 22.202], [6.761, 7.307, 23.68], [6.66, 4.415, 18.289], [3.202, 8.415, 20.093], [8.791, 10.779, 18.448], [-0.182, 2.855, 19.966], [8.508, 7.263, 21.723], [6.77, 10.103, 23.743], [8.308, 5.662, 17.989], [4.846, 3.272, 18.236], [10.283, 9.106, 16.201], [1.515, 6.015, 23.311], [6.569, 3.47, 16.42], [6.761, 3.42, 22.235], [1.147, 10.737, 18.742], [6.933, 9.7, 18.237], [8.513, 6.014, 23.313], [1.428, 5.493, 18.146], [4.949, 8.7, 18.176], [5.019, 0.752, 23.327], [1.52, 2.01, 21.746], [10.124, 4.465, 18.188], [8.516, 9.792, 21.921], [1.519, 0.752, 23.324], [6.724, 0.616, 19.916], [1.694, 1.945, 19.616], [3.036, 9.606, 18.322], [1.568, 8.195, 18.042], [3.147, 4.41, 15.96], [7.031, 9.112, 16.277], [2.636, 2.041, 15.802], [8.622, 8.242, 13.67], [1.773, 8.661, 14.988], [5.904, 1.024, 17.649], [1.796, 2.947, 17.885], [8.504, 3.092, 18.098], [9.908, 4.723, 16.282], [7.08, 9.961, 14.15], [0.324, 2.138, 14.811], [5.395, 7.373, 16.066], [8.685, 3.149, 15.199], [3.604, 2.78, 11.529], [4.827, 5.301, 14.075], [8.962, 7.12, 15.909], [7.575, 3.354, 11.416], [2.82, 10.202, 16.434], [7.406, 1.266, 15.53]]}, "notes_on_the_results": {"known_limit": "Where our DFT code holds a lanthanide's 4f shell in the core, it uses pslibrary's PAW files with an added f projector. That projector was set by agreement with VASP, so a repeat in VASP isn't wholly independent. "}, "run_times": ["melt and quench of 2 cells with the learned potential PET-MAD, 64 runs (163 atoms): 2,033 to 6,012 s each on 4 vCPUs (AMD EPYC, Intel Xeon).", "r²SCAN relaxation in our DFT code, 127 runs (163 atoms): 137 to 803 s each on 16 vCPUs (AMD EPYC, Intel Xeon).", "HSE06 single point in our DFT code, 4 runs (163 atoms): 498 to 912 s each on 16 vCPUs (AMD EPYC, Intel Xeon)."]}